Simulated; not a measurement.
{"film": "borosilicate glass with four B to 15 Si", "guest": "Ti", "charge": "0", "method": "Plane-wave PAW DFT in our DFT code, at Γ, in fixed periodic cells with one added atom of the guest. Many starts were proposed by a learned potential, and r²SCAN found every structure here, with a cutoff of 330 eV, coarse grids and a held total spin. Energies are single points at those structures, with a free spin and the program's search for lower electronic states, in r²SCAN, r²SCAN+rVV10 and PBEsol at 570 eV, and in HSE06 and DD-PBE0 at 510 eV. (The cutoffs are smooth, and the program's warnings quote their upper ends, 10% higher.) Another method may prefer another site, spin or path than r²SCAN's. DD-PBE0 is PBE0 with 1/ε∞ of exact exchange, here 0.47. A full shell with a wide gap was tested for a magnetic state only in r²SCAN. There is no spin–orbit coupling, and no thermal or zero-point term. A cell's highest filled and lowest empty Kohn–Sham levels are given where they lie at the guest, shifted for its images, which can put them outside the gap.", "cells": "The film is modelled by 5 periodic cells, with no surface, which were chosen from 12 for a low energy and a wide gap. Each was built from chosen groups, with no dangling bond, by Wooten, Winer and Weaire's bond switching on our own rough springs, at a chosen 2.12 g/cm³, so its chemistry is assumed, and a deposited film has more defects. The learned potential PET-MAD-S 1.6 then relaxed each, with or without a brief anneal, and kept whichever of 40 or more local disturbances lowered it, and r²SCAN+rVV10 relaxed it to zero stress. This record uses 2 of them.", "check_against_measurements": "This film and charge haven't been checked. In the method's main check, which it missed, singly charged ions' barriers in SiO₂ and As₂Se₃ were about a quarter too low. Six looser comparisons were from 56% too low to 31% too high, and four disputed or doubtful measurements were missed by factors of 2 to 9.", "known_errors": "Cells' barriers scatter by a median 21% of their mean. A missed chain leaves a barrier too high, and a missed site too low. Searched twice as hard from another seed, 11 barriers under 2.8 eV moved by a mean of 7% (37% at worst). Higher ones are usually too high: 11 moved by a mean of 12% (39% at worst), mostly downwards. The RPA, at r²SCAN's structures, differed from 113 full shells' barriers by a mean of 4%, and VASP's r²SCAN from 14 barriers by 1%. In cells four times as large, 9 barriers at charge +1 moved by a mean of 1.4%, and 3 other saddles weren't found again. Real films have rarer and deeper traps, and other defects, than a few small cells do.", "film_alone": {"atoms_in_a_cell": {"Si": 30, "B": 8, "O": 72}, "density_g_per_cm3": 2.11, "r²SCAN_permittivity_at_Γ_as_a_median_of_three_cells": {"static": 3.62, "optical": 2.11}, "gap_at_Γ_eV": {"r²SCAN": 6.36, "r²SCAN+rVV10": 6.22, "PBEsol": 5.68, "HSE06": 7.48, "DD-PBE0": 10.54}}, "definitions": "A cell's barrier is the highest top on the lowest chain of hops found that takes the guest from its lowest site to a site at least 10 Å away, and counts from the lowest site. The search, in r²SCAN, pulled the guest from the low sites in many directions, ran elastic bands between some of them, converged the saddles that mattered, and relaxed to both sides of each. The other methods were run only at the first site and r²SCAN's one or two highest tops, so they can miss their own highest. It's that atom's own barrier, with no field and no other defect. The charge is the whole cell's, and the barrier has no correction for its images. The film's strain energy is that of its atoms as they stand, with the guest taken away, over the untouched film. Its lasting change compares the last site with the first, each emptied and relaxed. Two of the film's atoms count as bonded up to 0.33 Å over their covalent radii's sum, unless both are Si, Ge, B or P and they share two or more N, O or C neighbours. A bond is listed as broken or made only if their distance also changes by over 0.5 Å, and a metal's contacts with metals, Si or Ge aren't listed.", "this_charge's_mean_energy_over_the_stablest_at_mid-gap_eV": {"r²SCAN": 0.16, "HSE06": 0.9}, "mean_barrier_eV": {"r²SCAN": 3.13, "r²SCAN+rVV10": 3.12, "PBEsol": 3.05, "HSE06": 2.97, "DD-PBE0": 2.7}, "methods_spread_percent_of_r²SCAN's": 14, "methods_agree_on_the_cells'_order": true, "rates": {"about": "log₁₀ of the rate a second of such a move, from each method's mean barrier, with an assumed prefactor of 10¹³ a second, no field, and the film and the charge unchanged. An error of 0.2 eV is 1.5 powers of ten at 400 °C.", "100 °C": {"r²SCAN": -29.3, "r²SCAN+rVV10": -29.1, "PBEsol": -28.2, "HSE06": -27.1, "DD-PBE0": -23.5, "r²SCAN's_slowest_and_fastest_cells": [-33.1, -25.6]}, "400 °C": {"r²SCAN": -10.4, "r²SCAN+rVV10": -10.4, "PBEsol": -9.8, "HSE06": -9.2, "DD-PBE0": -7.2, "r²SCAN's_slowest_and_fastest_cells": [-12.5, -8.4]}}, "by_cell": {"cell 1": {"search": "5 paths that a learned potential proposed, 424 pulls (154 of them drawing together atoms of the film that had lost a bond) and 19 bands met 282 sites and 31 converged saddles, in 30,658 force calls, of which the last 7,920 gained little or nothing.", "barrier_eV": {"r²SCAN+rVV10": 3.39, "PBEsol": 3.37, "HSE06": 3.33, "DD-PBE0": 3.1}, "r²SCAN": {"lowest_site": {"film's_bonds_changed": {"broken": {"Si–O": 2, "B–O": 1}, "made": {"Si–B": 1}}, "neighbours_Å": "O 1.77, O 1.78, O 1.79, Si 2.64", "guest's_Bader_charge_e": 2.09, "cell's_moment_μB": 0, "highest_filled_level": {"over_the_film's_valence_edge_eV": 1.35, "share_on_the_guest": 0.31}, "lowest_empty_level": {"over_the_film's_valence_edge_eV": 4.59, "share_on_the_guest": 0.74}, "film's_strain_energy_eV": 14.57, "atoms_within_3.6_Å_of_the_guest_xyz": "O 0.52 1.32 1.04; O 0.90 -1.46 0.47; O -1.77 -0.29 0.07; Si 0.28 1.36 -2.25; B -2.59 0.79 0.21; Si 1.46 -2.29 1.74; O -2.87 1.50 -0.91; Si 1.14 2.25 2.26; O -0.16 2.90 -1.83; O -3.04 1.13 1.45; O 3.20 -0.44 -1.52"}, "highest_top": {"distance_from_the_lowest_site_Å": 8.2, "film's_bonds_changed_since_then": {"broken": {"Si–O": 2, "B–O": 1}, "made": {"Si–O": 4, "B–O": 1}}, "neighbours_Å": "O 1.86, O 2.00, B 2.01, O 2.09, O 2.24, O 2.83", "guest's_Bader_charge_e": 1.61, "cell's_moment_μB": 2.0, "guest's_Hirshfeld_moment_μB": 1.45, "highest_filled_level": {"over_the_film's_valence_edge_eV": 2.99, "share_on_the_guest": 0.79}, "lowest_empty_level": {"over_the_film's_valence_edge_eV": 4.54, "share_on_the_guest": 0.51}, "film's_strain_energy_eV": 10.94, "atoms_within_3.6_Å_of_the_guest_xyz": "O 0.29 1.68 -0.73; O -0.19 -0.46 1.93; B 0.15 -1.68 -1.10; O -0.21 -2.06 0.26; O 1.52 -1.19 -1.14; Si 1.22 2.52 0.30; O 0.79 2.02 1.81; Si -0.11 1.00 2.69; Si 0.27 -2.28 1.93; O -0.56 -2.05 -2.21; O 1.83 -1.86 2.18; O 2.76 2.06 0.10; O -2.68 -0.36 -2.19; O -1.64 1.51 2.67"}, "hops": [{"top_eV": 2.74, "top_is": "the highest point of a pull or a band, as no saddle converged", "neighbours_at_the_top_Å": "O 1.67, O 1.81, O 2.19, Si 2.57, O 2.64", "next_site_eV": 1.41, "neighbours_there_Å": "O 1.78, O 1.80, Si 2.53, Si 2.54, O 2.62", "guest_moves_Å": 1.8, "film's_largest_move_Å": 2.2, "lesser_sites_passed": 2}, {"top_eV": 2.67, "neighbours_at_the_top_Å": "O 1.82, O 1.97, O 2.07, O 2.23, O 2.41, Si 2.53", "next_site_eV": 0.71, "neighbours_there_Å": "O 1.85, O 1.87, O 2.09, O 2.28, O 2.44", "guest_moves_Å": 1.1, "film's_largest_move_Å": 1.5}, {"top_eV": 2.92, "top_is": "the highest point of a pull or a band, as no saddle converged", "neighbours_at_the_top_Å": "O 1.84, O 2.18, O 2.18, Si 2.48, O 2.50, O 2.85", "next_site_eV": 1.54, "neighbours_there_Å": "O 1.85, O 2.18, O 2.32, Si 2.35", "guest_moves_Å": 1.4, "film's_largest_move_Å": 1.4}, {"top_eV": 2.13, "neighbours_at_the_top_Å": "O 1.74, O 2.22, O 2.29", "next_site_eV": 1.37, "neighbours_there_Å": "O 1.74, O 1.79, O 2.20, O 2.24, Si 2.66", "guest_moves_Å": 3.1, "film's_largest_move_Å": 1.4, "lesser_sites_passed": 5}, {"neighbours_at_the_top_Å": "O 1.86, O 2.00, B 2.01, O 2.09, O 2.24, O 2.83", "next_site_eV": 2.08, "neighbours_there_Å": "O 1.83, O 2.06, B 2.06, O 2.06, O 2.09, O 2.61", "guest_moves_Å": 3.0, "film's_largest_move_Å": 2.4, "lesser_sites_passed": 8}, {"top_eV": 2.56, "top_is": "the highest point of a pull or a band, as no saddle converged", "neighbours_at_the_top_Å": "O 1.80, O 1.85, O 2.73", "next_site_eV": 1.31, "neighbours_there_Å": "O 1.80, O 1.85, O 2.12", "guest_moves_Å": 3.3, "film's_largest_move_Å": 4.2, "lesser_sites_passed": 3}], "film's_bonds_changed_at_the_end": {"broken": {"Si–O": 2, "B–O": 1}, "made": {"Si–O": 3, "B–O": 1}}, "lasting_change_in_the_film_eV": -0.03}}, "cell 2": {"search": "8 paths that a learned potential proposed, 661 pulls (210 of them drawing together atoms of the film that had lost a bond) and 24 bands met 356 sites and 52 converged saddles, in 46,635 force calls, of which the last 14,918 gained little or nothing.", "barrier_eV": {"r²SCAN": 2.86, "r²SCAN+rVV10": 2.84, "PBEsol": 2.72, "HSE06": 2.61, "DD-PBE0": 2.31}, "r²SCAN": {"lowest_site": {"film's_bonds_changed": {"broken": {"B–O": 2}, "made": {"B–B": 1}}, "neighbours_Å": "O 1.85, O 1.87, O 2.08, O 2.13, B 2.25", "guest's_Bader_charge_e": 1.92, "cell's_moment_μB": 0, "highest_filled_level": {"over_the_film's_valence_edge_eV": 3.65, "share_on_the_guest": 0.46}, "lowest_empty_level": {"over_the_film's_valence_edge_eV": 5.24, "share_on_the_guest": 0.7}, "film's_strain_energy_eV": 9.91, "atoms_within_3.6_Å_of_the_guest_xyz": "O -1.58 -0.92 -0.28; O 1.55 -0.08 1.04; O 0.85 -0.59 -1.80; O -0.74 1.97 -0.32; B 0.92 0.85 -1.87; B -0.57 1.57 -1.72; O 2.18 1.29 -1.49; O -1.16 2.20 2.16; O -1.78 1.46 -2.36; Si -1.61 2.86 0.75; Si 3.13 -0.33 1.21; Si -2.66 -1.78 -1.10; Si 1.59 -1.98 -2.26; O 1.09 -3.04 -1.15"}, "highest_top": {"distance_from_the_lowest_site_Å": 4.1, "film's_bonds_changed_since_then": {"broken": {"B–B": 1, "B–O": 1}, "made": {"Si–B": 1, "B–O": 2}}, "neighbours_Å": "O 1.98, O 2.24, B 2.25, O 2.31, O 2.37, Si 2.46, O 2.55", "guest's_Bader_charge_e": 1.32, "cell's_moment_μB": 2.0, "guest's_Hirshfeld_moment_μB": 1.61, "highest_filled_level": {"over_the_film's_valence_edge_eV": 4.96, "share_on_the_guest": 0.82}, "lowest_empty_level": {"over_the_film's_valence_edge_eV": 6.14, "share_on_the_guest": 0.46}, "film's_strain_energy_eV": 6.53, "atoms_within_3.6_Å_of_the_guest_xyz": "O -1.89 -0.57 0.21; O -0.62 1.99 -0.81; B -1.20 0.52 1.83; O 1.94 -1.13 0.56; O -0.17 -2.36 0.05; Si -0.52 2.24 0.87; O 1.14 1.93 1.20; Si -1.82 -2.17 0.18; Si 1.05 -2.43 1.11; O -1.75 1.81 1.89; O -1.33 -0.29 2.97; Si 2.08 1.33 2.38; B 3.18 -0.75 1.13; O 0.62 -2.18 2.63; Si 0.12 -0.84 3.42"}, "hops": [{"top_eV": 0.92, "neighbours_at_the_top_Å": "O 1.83, O 2.00, O 2.09, B 2.18, O 2.47", "next_site_eV": 0.53, "neighbours_there_Å": "O 1.78, O 1.84, O 1.85, B 2.20", "guest_moves_Å": 1.8, "film's_largest_move_Å": 1.7, "lesser_sites_passed": 4}, {"top_eV": 2.41, "neighbours_at_the_top_Å": "O 1.80, O 1.98, B 2.10, O 2.25, O 2.29", "next_site_eV": 0.28, "neighbours_there_Å": "O 1.84, O 1.84, O 2.07, O 2.10, B 2.27, B 2.34", "guest_moves_Å": 1.8, "film's_largest_move_Å": 1.7, "lesser_sites_passed": 1}, {"top_eV": 1.26, "neighbours_at_the_top_Å": "O 1.81, O 1.99, B 2.03, O 2.10, O 2.11, B 2.29, O 2.81", "next_site_eV": 0.65, "neighbours_there_Å": "O 1.78, O 1.82, O 2.09, O 2.23, B 2.56", "guest_moves_Å": 1.1, "film's_largest_move_Å": 1.3, "lesser_sites_passed": 1}, {"top_eV": 2.86, "neighbours_at_the_top_Å": "O 1.98, O 2.24, B 2.25, O 2.31, O 2.37, Si 2.46, O 2.55", "next_site_eV": 1.73, "neighbours_there_Å": "O 1.80, O 2.20, B 2.34, O 2.34, Si 2.58", "guest_moves_Å": 4.1, "film's_largest_move_Å": 1.6, "lesser_sites_passed": 5}, {"top_eV": 2.46, "neighbours_at_the_top_Å": "O 1.83, O 2.17, O 2.19, B 2.25", "next_site_eV": 1.0, "neighbours_there_Å": "O 1.85, O 1.94, B 2.16, B 2.30, O 2.41", "guest_moves_Å": 2.7, "film's_largest_move_Å": 1.9, "lesser_sites_passed": 4}, {"top_eV": 2.25, "neighbours_at_the_top_Å": "O 1.82, O 1.93, O 2.32, B 2.41, Si 2.47, O 2.58", "next_site_eV": 2.07, "neighbours_there_Å": "O 1.84, O 1.89, O 2.11, B 2.40, Si 2.44", "guest_moves_Å": 2.9, "film's_largest_move_Å": 1.8, "lesser_sites_passed": 3}], "film's_bonds_changed_at_the_end": {"broken": {"Si–O": 1, "B–O": 1, "B–B": 1}, "made": {"Si–B": 1, "B–O": 2}}, "lasting_change_in_the_film_eV": 0.0}}}, "doubts": ["Some of these results are doubtful; see the notes after them."], "notes_on_the_results": {"doubts": ["At the highest top in cell 1, the state in r²SCAN, r²SCAN+rVV10, HSE06 and DD-PBE0 has a moment of about 2 μB, but the structure was found with 0.", "At the highest top in cell 2, the state in r²SCAN, r²SCAN+rVV10, HSE06 and DD-PBE0 has a moment of about 2 μB, but the structure was found with 0."]}, "run_times": ["further relaxations at one charge, in r²SCAN at the searches' cutoff, in our DFT code, 2 runs (111 atoms): 221 to 314 s each on one H100.", "a stretch of the search for hops, in r²SCAN at the searches' cutoff, in our DFT code, 6 runs (111 atoms): 435 to 3,537 s each on one H100.", "searches for saddles and their ends with a learned potential, and not DFT, 4 runs (111 atoms): 716 to 798 s each on one shared H100.", "saddles from proposed paths, in r²SCAN at the searches' cutoff, in our DFT code, 2 runs (111 atoms): 253 to 542 s each on one H100.", "bands that could complete a lower chain, in r²SCAN at the searches' cutoff, in our DFT code, 2 runs (111 atoms): 91 to 107 s each on one H100.", "single points in r²SCAN, with the search for lower states, in our DFT code, 7 runs (110 to 111 atoms): 180 to 2,060 s each on 8 vCPUs (AMD EPYC 9755).", "single points in r²SCAN, then r²SCAN+rVV10, then PBEsol, with the search for lower states, in our DFT code, 4 runs (111 atoms): 169 to 719 s each on 8 vCPUs (AMD EPYC 9755).", "single points in HSE06, then DD-PBE0, with the search for lower states, in our DFT code, 4 runs (111 atoms): 34 to 51 s each on one H100.", "relaxations of the film with the guest taken out, in r²SCAN at the searches' cutoff, in our DFT code, 2 runs (110 atoms): 602 to 727 s each on 4 vCPUs (AMD EPYC 9755)."]}